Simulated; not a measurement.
{"material": "amorphous As₂₈Ge₂₃Se₃₂S₁₇", "nominal_atomic_percent": {"As": 28.0, "Ge": 23.0, "S": 17.0, "Se": 32.0}, "how_its_cells_were_made": "A learned potential (a NEP) cooled 6 melts of about 100 atoms (starting temperature 1200 K) at 0.7 K/ps, under 0.3 GPa, and another, PET-MAD, annealed them. VASP, in r²SCAN+rVV10 without spin, then relaxed each glass's atoms and volume at 0 K. The melts were cooled under a load, which was chosen to bring six trial glasses near their measured densities. So fast a quench leaves more disorder than a real glass has, and the composition may really crystallise or unmix.", "cell": "Number 5 of 6. One cell's values scatter about the glass's.", "atoms_in_the_cell": {"As": 28, "Ge": 23, "S": 17, "Se": 32}, "structure": {"method": "A learned potential's quench, last relaxed in r²SCAN+rVV10 by our DFT code.", "cubic_cell_side_angstrom": 14.372, "positions_angstrom": {"As": [[4.74, 5.02, 1.42], [12.96, 9.39, 2.09], [2.64, 11.48, 1.69], [7.13, 12.3, 12.56], [3.71, 9.38, 2.43], [4.34, 10.35, 4.66], [4.33, 12.01, 8.05], [5.65, 5.95, 13.7], [2.46, 8.47, 10.89], [4.68, 12.87, 1.63], [13.25, 2.54, 10.92], [5.73, 9.42, 0.95], [8.99, 14.02, 10.89], [2.22, 13.29, 8.47], [4.73, 11.64, 10.46], [8.29, 12.38, 9.2], [1.8, 6.06, 10.36], [7.07, 0.11, 9.43], [9.92, 8.6, 8.29], [3.32, 0.3, 0.64], [5.2, 11.49, 14.03], [2.76, 11.18, 13.59], [2.3, 5.05, 1.09], [11.76, 8.96, 9.95], [5.52, 13.84, 11.29], [7.01, 10.76, 10.62], [8.52, 4.57, 7.7], [1.05, 9.75, 9.25]], "Ge": [[3.17, 9.85, 7.98], [13.17, 10.41, 5.37], [11.14, 7.5, 6.44], [11.02, 0.47, 9.7], [0.24, 7.58, 0.17], [5.64, 2.75, 1.33], [6.67, 4.92, 10.73], [7.58, 10.62, 2.05], [12.94, 2.08, 2.28], [9.51, 7.08, 12.05], [7.77, 4.63, 13.77], [7.92, 6.21, 5.88], [13.77, 4.18, 13.99], [12.03, 12.09, 7.6], [9.9, 11.92, 0.82], [12.01, 13.94, 1.0], [6.31, 8.87, 4.82], [6.63, 5.13, 3.98], [9.91, 6.19, 8.88], [4.12, 2.5, 4.67], [3.58, 2.42, 8.05], [0.62, 2.92, 5.1], [0.91, 4.98, 7.52]], "S": [[10.91, 1.39, 1.69], [11.06, 10.99, 5.91], [6.29, 7.33, 3.21], [11.47, 12.26, 2.37], [14.07, 7.4, 2.31], [13.24, 4.23, 1.8], [7.96, 12.79, 1.54], [10.88, 5.82, 10.86], [8.07, 3.57, 11.82], [12.29, 2.9, 12.97], [2.11, 2.19, 3.63], [6.72, 7.96, 6.79], [13.42, 6.26, 13.19], [9.69, 7.16, 4.79], [4.2, 1.01, 6.32], [5.55, 1.55, 3.23], [9.31, 9.79, 0.79]], "Se": [[2.53, 7.13, 14.18], [4.42, 8.43, 9.49], [11.76, 11.4, 9.84], [7.42, 7.19, 10.9], [13.1, 0.11, 10.84], [11.18, 14.26, 7.41], [14.21, 0.42, 1.12], [5.09, 1.41, 13.82], [4.59, 4.83, 11.86], [11.54, 5.32, 7.31], [4.47, 4.74, 5.25], [9.45, 6.25, 14.25], [0.9, 2.51, 7.46], [1.27, 11.92, 10.27], [7.95, 10.55, 4.35], [13.31, 8.09, 5.68], [2.77, 8.94, 5.81], [7.99, 3.06, 1.12], [2.95, 5.89, 8.24], [2.31, 13.48, 13.14], [0.47, 5.28, 5.21], [1.66, 3.49, 13.71], [11.26, 2.82, 9.59], [14.28, 11.87, 6.84], [14.34, 10.89, 3.4], [12.94, 1.87, 4.63], [11.04, 13.0, 13.41], [13.91, 9.83, 14.25], [10.32, 9.3, 11.91], [13.97, 5.95, 9.21], [3.13, 0.69, 9.8], [6.22, 4.48, 8.5]]}}, "density": {"method": "The volume that VASP's r²SCAN+rVV10 gave after the learned potential's quench.", "known_error": "It was about 4% under the measured density in 32 chalcogenide glasses and films.", "g_per_cm3": 3.83}, "thermal_conductivity": {"method": "Calculated by the harmonic theory of Allen and Feldman, in r²SCAN+rVV10 without spin, by our plane-wave PAW DFT code. That relaxed the cell's atoms again at its volume, to 0.003 eV/Å, and found its force constants by perturbation theory, at 300 eV and Γ. They were interpolated to 4×4×4 wavevectors, with the long-ranged forces of the Born charges. A mode's diffusivity sums its couplings to the others by the heat flux, and we gave that sum's delta function a Gaussian's standard deviation of 0.49 meV, which is four spacings of the lower half of the modes. The modes have Bose–Einstein statistics, and the structure is frozen at every temperature. Anharmonicity, the long free paths of sound waves, any electrons' heat and a film's interfaces are left out.", "known_error": "It usually reads low, and it failed its check on changes. For about 35 chalcogenide glasses and films at room temperature, it gave a median of about 0.75 of the measured value, and 0.6 to 1.15 for eight in ten. Most bulk selenides read about 0.7, as did Ge₂Sb₂Te₅, the best-measured film, while one laboratory's films and two Te-rich glasses mostly read high. It followed the changes among bulk Ge–Ga–Se glasses, but among like tellurides it did worse than assuming none. Other temperatures are unchecked, and many such glasses soften or crystallise below 600 K.", "at_300_k_w_per_m_k": 0.13, "along_x_y_and_z_at_300_k_w_per_m_k": [0.123, 0.135, 0.132], "by_temperature_w_per_m_k": {"100 K": 0.114, "150 K": 0.123, "200 K": 0.127, "250 K": 0.129, "300 K": 0.13, "400 K": 0.131, "500 K": 0.132, "600 K": 0.132}}, "dielectric_response": {"method": "Perturbation theory in r²SCAN+rVV10 by our DFT code, on one shifted k-point, with the ions' part from the harmonic modes at Γ. One soft mode can dominate that part in a cell.", "known_error": "These weren't checked against measurements, and defect levels in a quenched cell's gap can inflate them. In 99 chalcogenide cells the electronic constant was a median 6% above that of a method in VASP, and the static one 9%.", "electronic_dielectric_constant": 6.56, "static_dielectric_constant": 8.74, "mean_born_charges_e": {"As": 0.43, "Ge": 2.35, "S": -1.6, "Se": -1.21}}, "run_times": ["r²SCAN+rVV10 relaxation, perturbation theory with a field and Allen–Feldman sums in our DFT code (100 atoms): 1,125 s on 16 vCPUs (AMD EPYC)."]}